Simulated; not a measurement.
{"step": "SiH3CH3* → CH3* + SiH3*", "face": "Ru(0001)", "about": "Part of a network of reactions for the thermal atomic layer deposition of Ru on itself. The slab was cut from the crystal at rev-vdW-DF2's lattice (a = 2.711, c = 4.276 Å), and is 6.4 Å thick, with its lowest 50% of atoms held. In rev-vdW-DF2's tests of this slab with Cl, CO and an adatom, a finer k-mesh than the energies' moved an energy of adsorption by up to 0.01 eV (0.5%), a wider cell (where the site was the same) by 0.01 eV (0.6%), and more held layers by 0.07 eV (3.3%), where the percentages are of those energies' mean size.", "method": "Plane-wave PAW DFT in our DFT code. rev-vdW-DF2 made the structures and vibrations, from starts that learned potentials proposed, and r²SCAN+rVV10, optB88-vdW and RPBE are single points on those structures. optB88-vdW is close kin to rev-vdW-DF2, so their agreement shows little, and RPBE has no dispersion, so it binds large fragments too weakly. A star marks what is adsorbed. Each fragment is alone in its cell on a clean face, where a film that grows is crowded and rough. Energies are electronic, with no zero-point energy unless they say so. The slab is Ru64, with its lowest 32 atoms held, in a cell of 1.02 nm² by 22.5 Å, with a dipole correction. Its k-mesh is 2×2 shifted for structures and 3×3 shifted for energies, which are extrapolated from a Gaussian smearing of 0.2 eV. Each energy had a search for lower electronic states. rev-vdW-DF2's also tested for a magnet, and the other methods have spin only where it found one. Wavenumbers are with the slab held still, so by the reduced mass the stretch of a bond to one of its atoms is too low, by up to about half where that atom is much the lighter. Reactants and products are each at their lowest found, and apart, from runs that aren't among those timed here. For a metal complex that any cycle doses, a whole silane, H2, O2, O3 and N2O, that is only among the forms in which it lands from the gas. Free molecules and solids were relaxed in rev-vdW-DF2 too, in cells and meshes of their own, and each method has one cutoff for them and the slab. Atoms count as bonded within 1.22 times the sum of their covalent radii plus 0.1 Å, and hollows of different stacking aren't told apart.", "search": "The learned potential PET-MAD began 18 scans and 40 guesses with the bonds half made, and refined the lowest, which it also tried at 24 other places. Another learned potential climbed from 32 copies of the lowest tops. DFT tried 1 of the lowest paths, and a lower one may exist. Moves between sites and conformers are taken to be faster than the step. One calculator jumped between all these structures, which is the likely cause of any warning on its trajectory's energy.", "known_errors": ["Against 15 barriers of small molecules on Ru, Rh, Ir and NiAl, derived from measurements (three are those of functionals that match molecular beams, one of them RPBE), the mean absolute error was 0.41 eV (46% of the mean size) in rev-vdW-DF2, 0.50 (55%) in r²SCAN+rVV10, 0.35 (39%) in optB88-vdW and 0.16 (18%) in RPBE. On average rev-vdW-DF2 put the 7 from the gas 0.56 eV (77%) too low, the 5 splittings on the surface 0.29 eV (31%) too low and the 3 recombinations 0.28 eV (22%) too high. In rev-vdW-DF2, 29 differences between them of over 0.2 eV (0.87 on average) were 58% off, and 86% had the right sign. So rev-vdW-DF2 missed our pass mark (0.2 eV and 25%, with differences under 50% off and 85% right in sign). RPBE met it. Trends between faces are barely tested. No measured case had a halogen, a precursor or a large ligand, or was on Mo or a silicide.", "A random 162 steps were searched again on PET-MAD alone, about three times as hard and from another seed. In rev-vdW-DF2 its top was over 0.1 eV lower (about 14% of a typical barrier) in 24, and that much higher in 11. Only 10 of the lower ones were converged saddles that lead to the products, and those were at most 0.5 eV lower.", "As a test of the program alone, VASP made r²SCAN+rVV10 single points on the same structures for 1099 steps of smaller fragments without spin. Its barriers differed from our DFT code's by a mean 0.004 eV (0.6% of their mean size), and by at most 0.03."], "outcome": "On the lowest proposed path DFT couldn't converge this step's saddle, so the barrier is only an estimate, which may be too high or too low. The top is no stationary point: DFT relaxed it with its reacting coordinates held where PET-MAD's path was highest, and with springs on any other bond within the adsorbate that was about to part. ", "in_rev-vdW-DF2": {"apart": {"CH3*": "C to 3 Ru", "SiH3*": "Si to 3 Ru; H to 1 Ru (×2)"}, "at_the_top": {"bonds_to_the_slab_Å": {"C1–Ru(s)": [2.29], "Si5–Ru(s)": [2.36, 2.36, 2.4], "H7–Ru(s)": [1.68], "H8–Ru(s)": [1.68]}, "own_bonds_Å": {"C1–H2": 1.11, "C1–H3": 1.1, "C1–H4": 1.1, "C1–Si5": 2.26, "Si5–H6": 1.49, "Si5–H7": 1.77, "Si5–H8": 1.77}, "bader_charge_e": 0.11, "bader_charges_e": {"C1": -0.41, "H2": 0.03, "H3": 0.03, "H4": 0.03, "Si5": 1.75, "H6": -0.62, "H7": -0.34, "H8": -0.35}, "work_function_eV": {"clean": 5.3, "with_it": 4.76}, "d_band_centre_of_the_bonded_atoms_when_clean_eV": -1.46, "largest_move_of_a_slab_atom_Å": 0.14, "structure_Å": "C1 0.00 0.00 2.36; H2 0.94 -0.54 2.11; H3 0.30 0.87 2.97; H4 -0.60 -0.70 2.97; Si5 -1.90 1.09 1.79; H6 -2.11 1.22 3.26; H7 -1.74 2.86 1.74; H8 -3.35 0.08 1.74; Ru(s) -0.40 0.23 0.12; Ru(s) -1.81 2.70 0.07; Ru(s) -3.25 0.22 0.07"}}, "notes": ["SiH3CH3* has no energy, as it relaxed to SiCH3* + 3 H*."], "doubts": ["Some of these results are doubtful; see the notes after them."], "notes_on_the_results": {"doubts": ["On PET-MAD the molecule broke as it landed in 38 of 40 tries, so it probably also has a faster way to split than this one."]}, "run_times": ["a search for a fragment's poses with the learned potential PET-MAD (72 atoms): 305 s on 16 vCPUs (AMD EPYC).", "a search for a step's saddles with the learned potential PET-MAD (72 atoms): 834 s on 16 vCPUs (AMD EPYC).", "rev-vdW-DF2 search for a saddle and its ends in our DFT code, with the learned potential PET-MAD choosing the steps (72 atoms): 584 s on 16 vCPUs (AMD EPYC).", "rev-vdW-DF2 relaxation of a slab in our DFT code (64 atoms): 29 s on 16 vCPUs (AMD EPYC).", "rev-vdW-DF2 single point on a slab in our DFT code, with a search for lower electronic states, 3 runs (64 to 72 atoms): 16 to 310 s each on 16 vCPUs (AMD EPYC).", "r²SCAN+rVV10 single point on a slab in our DFT code, with a search for lower electronic states, 2 runs (64 to 72 atoms): 130 to 173 s each on 16 vCPUs (AMD EPYC).", "optB88-vdW single point on a slab in our DFT code, with a search for lower electronic states, 2 runs (64 to 72 atoms): 32 to 108 s each on 16 vCPUs (AMD EPYC, Intel Xeon).", "RPBE single point on a slab in our DFT code, with a search for lower electronic states, 2 runs (64 to 72 atoms): 24 to 56 s each on 16 vCPUs (AMD EPYC, Intel Xeon).", "searches for saddles and their ends with a learned potential, and not DFT (72 atoms): 19 s on one shared H100.", "rev-vdW-DF2 force constants of an adsorbate by finite differences in our DFT code, 2 runs (72 atoms): 337 to 1,028 s each on 16 vCPUs (AMD EPYC, Intel Xeon)."]}